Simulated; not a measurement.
{"fragment": "ScCp", "formula": "ScC5H5", "covered_by": "Sc*, 8 in the cell, or 6.9 a nm²", "abbreviations": {"Cp": "cyclopentadienyl, C5H5"}, "face": "Al₃Sc(111)", "about": "Part of a network of reactions for the thermal atomic layer deposition of Al3Sc on itself. The slab was cut from the crystal at rev-vdW-DF2's lattice (a = 4.094 Å), and is 7.3 Å thick, with its lowest 50% of atoms held and Al and Sc outermost. In rev-vdW-DF2 it had the lowest surface energy of 9 endings of 5 low-index faces that aren't polar, each in its smallest cell, at chemical potentials midway between those of the film's equilibria with its two neighbouring solids. In rev-vdW-DF2's tests of this slab with Cl, CO and an adatom, a finer k-mesh than the energies' moved an energy of adsorption by up to 0.03 eV (2.3%), a wider cell (where the site was the same) by 0.04 eV (2.8%), and more held layers by 0.11 eV (7.6%), where the percentages are of those energies' mean size.", "method": "Plane-wave PAW DFT in our DFT code. rev-vdW-DF2 made the structures and vibrations, from starts that learned potentials proposed, and r²SCAN+rVV10, optB88-vdW and RPBE are single points on those structures. optB88-vdW is close kin to rev-vdW-DF2, so their agreement shows little. RPBE has no dispersion, so it binds large fragments too weakly, to the slab and to each other. A star marks what is adsorbed. Energies are electronic, with no zero-point energy unless they say so. PET-MAD ran with D3 dispersion. The slab is Al48Sc16, with its lowest 32 atoms held, in a cell of 1.16 nm² by 25 Å, with a dipole correction. Its k-mesh is 2×2 shifted for structures and 3×3 shifted for energies, which are extrapolated from a Gaussian smearing of 0.2 eV. Each energy had a search for lower electronic states. rev-vdW-DF2's also tested for a magnet, and the other methods have spin only where it found one. But r²SCAN+rVV10, which favours magnets, was tried with spin on this layer in any case. In a bond or a structure the slab's atoms are marked (s) and the layer's (l), and z is from the slab's highest atom under the layer alone. Atoms count as bonded within 1.22 times the sum of their covalent radii plus 0.1 Å, and hollows of different stacking aren't told apart. Wavenumbers are with the slab held still, so by the reduced mass the stretch of a bond to one of its atoms is too low, by up to about half where that atom is much the lighter. The layer is held still too, so the stretch of a heavy atom's bond to one of its light atoms can be several times too low. The layer serves as the surface. Its atoms stay near their places in the lowest arrangement found in which all touch the slab, and none of the slab's moves by over about 1.8 Å. Each energy is taken against that layer alone. Whatever the equation names is added to the whole layer. Whether such a layer would form, or last at a process's temperature, isn't tested here.", "the_layer_alone_in_rev-vdW-DF2": {"copies_by_their_bonds": {"Sc to 3 Al": 7, "Sc to 1 Sc": 1}, "contacts_of_bonding_length_between_copies": {"Sc–Sc": 15}}, "known_errors": ["Against 9 binding energies of H, O and small molecules on Ru, Rh and Ir, derived from measurements, the mean absolute error was 0.33 eV (29% of the mean size) in rev-vdW-DF2, 0.49 (43%) in r²SCAN+rVV10, 0.33 (29%) in optB88-vdW and 0.29 (25%) in RPBE. In rev-vdW-DF2, all of them were too strong. RPBE's error is mostly that of NH₃ and two alkanes, which it binds too weakly or not at all. In rev-vdW-DF2, 7 differences between them of over 0.2 eV (0.61 on average) were 25% off, and 100% had the right sign. So rev-vdW-DF2 missed our pass mark (0.2 eV and 25%, with differences under 50% off and 85% right in sign). Trends between faces are barely tested. No measured case had a halogen, a precursor or a large ligand, or was on Mo or a compound.", "In all 26 whole reactions that were checked against tabulated enthalpies (of metal halides, carbonyls and RuO₄), all four methods put the way from the gaseous precursor to the film too far uphill, by a mean 1.6 to 1.9 eV a molecule (47% to 57% of the mean size). Their spread doesn't show this error, and how it's shared among the steps is unknown.", "That check is of clean faces. Among spectators only two values were checked, water's binding among O on Ru and CO's barrier to burning among O on Rh (with 0.44 of a layer, against the measured 0.5), and the mean absolute error was 0.18 eV (20% of the mean size) in rev-vdW-DF2, 0.33 (37%) in r²SCAN+rVV10, 0.18 (21%) in optB88-vdW and 0.27 (30%) in RPBE. These are too few for a pass.", "A lower arrangement may exist. A fragment that is no step's reactant has seldom had such a start.", "Of 161 random states and tops on covered faces, a search twice as long from another seed found one lower by over 0.1 eV for 29 (18%), by 1.12 eV at most, and only a higher one for 25. It found one for 1 of the 2 that had none.", "In 14 random cases with no spin in the narrower cells, VASP's r²SCAN+rVV10 gave the saddles' heights over their two ends within 0.008 eV of this program's on average (1.0% of their mean size), and 0.04 eV at worst."], "search": "The learned potential PET-MAD relaxed 112 starts, and then 96 changes to the lowest. Another learned potential relaxed the lowest again, with more starts. DFT relaxed 5 of the proposed structures.", "reaction": "Sc(solid) + 5 CH4(g) → Sc(Cp)* + 7.5 H2(g)", "its_energy_eV": {"covered": {"rev-vdW-DF2": 2.81, "r²SCAN+rVV10": 3.26, "optB88-vdW": 2.78, "RPBE": 4.24, "range": "1.46 eV, 45% of their mean size (0.48 eV without RPBE)", "signs": "agree"}, "clean": {"rev-vdW-DF2": 3.57, "r²SCAN+rVV10": 4.06, "optB88-vdW": 3.52, "RPBE": 4.68}}, "rise_from_the_clean_face_eV": {"rev-vdW-DF2": -0.76, "r²SCAN+rVV10": -0.8, "optB88-vdW": -0.74, "RPBE": -0.44, "range": "0.36 eV, 53% of their mean size (0.06 eV without RPBE)", "signs": "agree"}, "in_rev-vdW-DF2": {"bonded": "Sc to 3 Al and 3 Sc; C to 1 Sc", "bonded_on_the_clean_face": "Sc to 3 Al and 1 Sc", "bonds_to_the_slab_Å": {"Sc1–Al(s)": [2.78, 2.79, 2.79], "Sc1–Sc(l)": [3.29, 3.37, 3.48], "C8–Sc(l)": [2.75]}, "own_bonds_Å": {"Sc1–C2": 2.5, "Sc1–C4": 2.46, "C2–C4": 1.43, "Sc1–C6": 2.5, "C4–C6": 1.43, "Sc1–C8": 2.5, "C6–C8": 1.42, "Sc1–C10": 2.48, "C2–C10": 1.42, "C8–C10": 1.43}, "bader_charge_e": 0.23, "bader_charges_e": {"Sc1": 1.2, "C2": -0.14, "C4": -0.25, "C6": -0.22, "C8": -0.24, "C10": -0.17}, "work_function_eV": {"the_layer_alone": 3.42, "with_it": 3.49}, "wavenumbers_cm-1": "44 49 65 126 135 139 270 285 344 573 583 713 722 752 794 812 835 862 978 1000 1037 1058 1089 1239 1327 1341 1399 1405 2932 2965 2983 3106 3130", "structure_Å": "Sc1 0.00 0.00 1.94; C2 0.47 0.70 4.30; H3 1.40 1.22 4.54; C4 -0.75 1.32 3.89; H5 -1.01 2.38 3.98; C6 -1.72 0.28 3.73; H7 -2.79 0.46 3.55; C8 -1.09 -0.96 3.98; H9 -1.55 -1.96 4.07; C10 0.28 -0.70 4.31; H11 1.01 -1.45 4.60; Al(s) 0.01 1.65 -0.30; Al(s) 1.45 -0.82 -0.30; Al(s) -1.41 -0.81 -0.31; Sc(l) 3.02 -1.73 1.93; Sc(l) -2.86 -1.63 1.99; Sc(l) 0.00 3.37 1.96"}, "doubts": ["Some of these results are doubtful; see the notes after them."], "notes_on_the_results": {"doubts": ["Sc(Cp)* has a moment in r²SCAN+rVV10 that differs from rev-vdW-DF2's by over 2 μB, so that energy may include the slab's own magnetism.", "Sc(Cp)* had the program's warning on its electronic state: lower energy magnetic state."]}, "run_times": ["a search for a fragment's layers with the learned potential PET-MAD (84 atoms): 1,214 s on 16 vCPUs (AMD EPYC).", "anneals by molecular dynamics, and relaxations with a learned potential, and not DFT (72 atoms): 92 s on one shared H100.", "relaxations with a learned potential, and not DFT, 2 runs (72 to 83 atoms): 1 to 14 s each on one shared H100.", "rev-vdW-DF2 relaxation of a slab in our DFT code, 8 runs (72 to 83 atoms): 70 to 1,102 s each on 16 vCPUs (AMD EPYC, Intel Xeon).", "rev-vdW-DF2 single point on a slab in our DFT code, with a search for lower electronic states, 3 runs (72 to 83 atoms): 18 to 640 s each on 16 vCPUs (AMD EPYC, Intel Xeon).", "a search for a fragment's poses with the learned potential PET-MAD (83 atoms): 694 s on 16 vCPUs (AMD EPYC).", "r²SCAN+rVV10 single point on a slab in our DFT code, with a search for lower electronic states, 4 runs (72 to 83 atoms): 148 to 3,130 s each on 16 vCPUs (AMD EPYC, Intel Xeon).", "optB88-vdW single point on a slab in our DFT code, with a search for lower electronic states, 2 runs (72 to 83 atoms): 35 to 42 s each on 16 vCPUs (AMD EPYC).", "RPBE single point on a slab in our DFT code, with a search for lower electronic states, 2 runs (72 to 83 atoms): 29 s each on 16 vCPUs (AMD EPYC).", "rev-vdW-DF2 force constants of an adsorbate by finite differences in our DFT code, 2 runs (83 atoms): 289 to 409 s each on 16 vCPUs (AMD EPYC)."]}